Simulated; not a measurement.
{"formula": "Y6Rh2Au", "space_group": "Immm", "property": "plasma frequency and Fermi velocity", "method": {"name": "r²SCAN", "program": "The DFT code and BoltzTraP2 26.3.1", "known_error": "In our tests on 28 metals, its plasma frequencies missed the measured ones by 13% in the median and were mostly too high, most of all in the magnets Fe and FeSn, at 1.7 and 2.6 times the measured."}, "notes": ["BoltzTraP2 interpolated the bands from 1530 irreducible k-points. The sums over the Fermi surface are at 300 K, without spin–orbit coupling. The plasma frequency is Drude's, unscreened. All electrons are taken to have one mean free path λ, which isn't calculated. Correlations that make electrons heavier are left out.", "These are the figures of the magnetic order that is given, and can change much with that order."], "caution": "The crystal's structure or ground state is in some doubt; see the notes after the results.", "structure": {"cell": {"a": 9.333, "b": 9.607, "c": 10.144}, "sites": [["Y", "8l", 0, 0.3091, 0.2414], ["Y", "8m", 0.1914, 0, 0.1691], ["Y", "8n", 0.28, 0.3223, 0], ["Rh", "4g", 0, 0.1651, 0], ["Rh", "4i", 0, 0, 0.3709], ["Au", "2b", 0, 0.5, 0.5], ["Au", "2d", 0.5, 0, 0.5]], "relaxed_in": "r²SCAN", "starting_structure": "a calculated one from the Alexandria database"}, "values": {"plasma_frequency_eV": 1.56, "rms_fermi_velocity_1e5_m_per_s": 1.54, "resistivity_times_mean_free_path_1e-16_ohm_m2": 34.0, "lowest_plasma_frequency_eV": 1.4, "highest_plasma_frequency_eV": 1.71, "resistivity_times_mean_free_path_along_best_axis_1e-16_ohm_m2": 29.7, "resistivity_times_mean_free_path_along_worst_axis_1e-16_ohm_m2": 40.6, "spin_polarisation_of_current_percent": -10}, "ground_state": {"method": "r²SCAN", "program": "dft", "energy_above_hull_meV_per_atom": 48, "magnetic_order": "ferromagnetic", "kind_of_order_is_decided_in_this_method": false}, "notes_on_the_results": {"notes": ["The plasma frequency is 1.71 eV along a, 1.55 along c and 1.40 along b, with a root mean square of 1.56.", "The resistivity times λ is 29.7 × 10⁻¹⁶ Ω m² along a, 33.4 along c and 40.6 along b, with a harmonic mean of 34.0.", "The mean plasma frequency is 1.05 eV for the majority spin and 1.15 eV for the minority spin, which add in squares. In these sums the two spins have 0.47 and 0.52 states per eV and atom, with root-mean-square velocities of 1.50 and 1.58 × 10⁵ m/s. With one relaxation time, the current's spin polarisation is 10%, in favour of the minority spin.", "The remaining notes are on the crystal's structure and ground state.", "DFT often gives a metal weak moments that the real one lacks, so this one's may not be real."]}, "run_times": {"this_property": ["r²SCAN single point with band energies, 13 runs (18 atoms, 192 k-points, spin-polarised): from 37 s (bands at 89 k-points) to 3.0 min (bands at 382 k-points) on 16 vCPUs, summing to 22 min.", "BoltzTraP2, band interpolation and Boltzmann transport, 5 runs (18 atoms): from 5 s (23 bands, 38 irreducible k-points) to 20 s (23 bands, 1,530 irreducible k-points) on 4 vCPUs (Intel Xeon), summing to 41 s.", "Together these used 5.8 vCPU-hours."]}}